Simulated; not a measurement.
{"formula": "Sr3CaO4", "space_group": "Cmmm", "property": "surface energy and band edges", "of": {"face": "(0 1 0)", "terminations": ["SrCaO2, with Sr2O2 at 2.54 Å beneath it as cut", "Sr2O2, with SrCaO2 at 2.54 Å beneath it as cut"]}, "method": {"name": "r²SCAN on a slab, with HSE06 for the band edges that are marked so", "program": "dft", "known_error": "In our tests on ten faces, ionisation energies were on average 0.4 eV off in HSE06 and 0.8 in r²SCAN, and up to 1.1 and 1.7 too low (MgO), and seven faces' affinities 0.3 and 0.4 eV off on average, and up to 0.9 and 1.2; the surface energy is untested."}, "notes": ["The band edges are the crystal's own, and leave out the face's states in the gap, which either side may hold.", "The cut breaks 11.6 Sr–O (2.54 to 2.59 Å) and 3.9 Ca–O (2.48 Å) bonds per nm², for the two new faces together.", "The slab's two sides differ, so its energy and stress are their means, and any pair of numbers is in the order of the terminations.", "The slab is bare and stoichiometric. A learned potential (PET-OMat) chose its cut and starting positions, from which r²SCAN relaxed it, with its middle held. A reconstruction may have been missed.", "The remaining notes are on the crystal's structure and ground state.", "The gap in r²SCAN is typically 20 to 30% too narrow, by our tests."], "caution": "Some of these results are doubtful; see the notes after them.", "structure": {"cell": {"a": 7.181, "b": 10.146, "c": 3.587}, "sites": [["Sr", "2a", 0, 0, 0], ["Sr", "4f", 0.25, 0.25, 0.5], ["Ca", "2b", 0.5, 0, 0], ["O", "4h", 0.2589, 0, 0.5], ["O", "4i", 0, 0.2551, 0]], "relaxed_in": "r²SCAN", "starting_structure": "a calculated one from the Alexandria database", "slab": {"atoms": 32, "thickness_A": 20.3, "surface_cell": {"a": 3.59, "b": 7.18, "gamma": 90.0}}}, "values": {"mean_surface_energy_J_per_m2": 0.64, "ionisation_energy_eV": [4.25, 3.64], "electron_affinity_eV": [0.46, -0.14], "ionisation_energy_hse06_eV": [4.87, 4.26], "electron_affinity_hse06_eV": [0.06, -0.55], "filled_surface_states_above_valence_top_eV": 0.17, "empty_surface_states_below_conduction_bottom_eV": 0.86, "mean_tensile_surface_stress_averaged_over_directions_N_per_m": 1.7, "outer_atoms_move_out_from_slab_middle_A": [{"Sr": 0.04, "Ca": -0.12, "O": -0.06}, {"O": -0.12, "Sr": -0.03}]}, "ground_state": {"method": "r²SCAN", "program": "dft", "energy_above_hull_meV_per_atom": 27, "magnetic_order": "none"}, "notes_on_the_results": {"notes": ["The lowest of the face's empty states lies only 0.71 eV under the lower of the two vacuum levels. If it's on that side, it may reach well outside the face.", "The remaining notes are on the crystal's structure and ground state.", "Learned potentials relaxed some other structures of this formula and put them higher, and DFT didn't calculate them, so one may still be lower."]}, "run_times": {"this_property": ["The learned potential PET-OMat, first guess at the structure, which DFT may not use (8 atoms): 13 s on 4 vCPUs (AMD EPYC).", "The learned potential PET-OMat, screening and relaxations of candidate slabs, 3 runs (at most 128 atoms): from 20 s (1 face) to 2.0 min (13 faces) on 16 vCPUs, summing to 2.8 min.", "r²SCAN single point, 9 runs: from 8 s (8 atoms, 90 k-points) to 41 s (40 atoms, 4 k-points, cell with vacuum) on 4 vCPUs (AMD EPYC), summing to 3.4 min.", "r²SCAN single point, 5 runs (cell with vacuum): from 12 s (40 atoms, 9 k-points) to 67 s (64 atoms, 12 k-points) on 16 vCPUs (AMD EPYC), summing to 3.2 min.", "r²SCAN relaxation in a fixed cell, 6 runs (cell with vacuum): from 12 s (24 atoms, 15 k-points, 4 steps) to 50 s (64 atoms, 6 k-points, 7 steps) on 16 vCPUs (AMD EPYC), summing to 2.5 min.", "r²SCAN single point with band energies, 3 runs (cell with vacuum): from 29 s (32 atoms, 18 k-points, bands at 28 k-points) to 1.8 min (64 atoms, 12 k-points, bands at 17 k-points) on 16 vCPUs (AMD EPYC), summing to 3.1 min.", "r²SCAN single point with band energies, 2 runs (8 atoms, 54 k-points, bands at 1 k-point): 5 to 6 s each on 4 vCPUs (AMD EPYC).", "HSE06 single point with band energies, 2 runs (8 atoms, 54 k-points, bands at 1 k-point): 8 to 12 s each on 16 vCPUs (AMD EPYC).", "HSE06 single point, 3 runs (cell with vacuum): from 3.4 min (24 atoms, 8 k-points) to 10 min (40 atoms, 4 k-points) on 16 vCPUs (AMD EPYC), summing to 20 min.", "Together these used 8.8 vCPU-hours.", "These runs were for 3 cuts of its faces together."]}}